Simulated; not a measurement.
{"formula": "Sr2SnBiP", "space_group": "P2_1/m", "property": "dielectric response", "method": {"name": "r²SCAN perturbation theory for the field, and r²SCAN+rVV10 finite displacements for the vibrations, at 0 K", "program": "dft", "known_error": "In our tests against measurements, in r²SCAN, electronic permittivities of main-group and closed-shell compounds were typically 4% too high (65 crystals), and static ones under 20 were 4% off (85, mostly measured at room temperature)."}, "notes": ["In our tests on crystals that have gaps under 1.5 eV and no Pb or Bi, the electronic permittivity was up to 40% off.", "The indices and the reflectance, at normal incidence, hold well below the gap and above the vibrations, and the polarisability is by Clausius and Mossotti's relation. A single permittivity is a mean over directions, and the single index and the reflectance follow from the mean electronic permittivity. The principal indices are listed lowest first, and the birefringence is their spread.", "Tensors have x along a and y in the plane of a and b, and a Born tensor is that of the atom at its site's listed position, with a row for each direction of the field. An element's sites are numbered in the structure's order.", "The listed frequencies are harmonic, at Γ and transverse, with each degenerate set given once. Stability away from Γ wasn't calculated.", "The remaining notes are on the crystal's structure and ground state.", "The ground state's two gaps alone don't show whether spin–orbit coupling has inverted the bands.", "Without spin–orbit coupling, the gap in r²SCAN+rVV10 of a compound of Pb, Bi or Po can be far wider than the real one, as it is in PbTe and Bi₂Te₃.", "With spin–orbit coupling a gap in r²SCAN+rVV10 is usually too narrow, unless the bands are inverted, so it needn't be nearer the real one than the gap without."], "caution": "Some of these results are doubtful; see the notes after them.", "values": {"static_permittivity": 15.9, "electronic_permittivity": 11.0, "ionic_permittivity": 4.93, "refractive_index": 3.31, "principal_refractive_indices": [2.798, 3.4, 3.68], "birefringence": 0.882, "reflectance_below_the_gap": 0.288, "electronic_polarisability_Å3_per_formula_unit": 31.1, "static_permittivity_tensor": [[13.0, 0, -2.8], [0, 18.6, 0], [-2.8, 0, 16.2]], "electronic_permittivity_tensor": [[9.0, 0, -1.73], [0, 13.5, 0], [-1.73, 0, 10.4]], "born_charges_e": [{"site": "Sr1", "mean": 2.15, "tensor": [[2.08, 0, 0.7], [0, 2.3, 0], [0.66, 0, 2.08]]}, {"site": "Sr2", "mean": 2.52, "tensor": [[1.97, 0, -0.96], [0, 2.34, 0], [-0.64, 0, 3.26]]}, {"site": "Sn", "mean": 0.44, "tensor": [[0.82, 0, -0.77], [0, 0.76, 0], [-0.4, 0, -0.25]]}, {"site": "Bi", "mean": -1.86, "tensor": [[-1.24, 0, 0.19], [0, -2.53, 0], [-0.76, 0, -1.82]]}, {"site": "P", "mean": -3.25, "tensor": [[-3.63, 0, 0.84], [0, -2.87, 0], [1.14, 0, -3.27]]}], "infrared_active_frequencies_cm-1": [48, 66, 83, 91, 93, 121, 133, 136, 159, 218, 226, 285], "permittivity_that_each_adds": [0.44, 0.85, 0.51, 0.36, 0.0, 0.34, 0.09, 0.06, 0.01, 0.76, 0.77, 0.72], "other_optical_frequencies_cm-1": [41, 43, 49, 63, 84, 88, 97, 102, 110, 136, 141, 157, 221, 229, 297], "highest_polar_longitudinal_frequency_cm-1": 315}, "structure": {"cell": {"a": 7.124, "b": 4.492, "c": 10.996, "beta": 105.62}, "sites": [["Sr", "2e", 0.1285, 0.25, 0.3648], ["Sr", "2e", 0.7746, 0.25, 0.0107], ["Sn", "2e", 0.3424, 0.25, 0.7804], ["Bi", "2e", 0.6381, 0.25, 0.3923], ["P", "2e", 0.0013, 0.25, 0.8238]], "relaxed_in": "r²SCAN+rVV10", "starting_structure": "a calculated one from the Alexandria database"}, "ground_state": {"method": "r²SCAN+rVV10", "program": "dft", "energy_above_hull_meV_per_atom": 54, "magnetic_order": "none"}, "notes_on_the_results": {"notes": ["The least direct gap is only 0.80 eV in r²SCAN+rVV10, whose gaps are usually too narrow, and spin–orbit coupling is left out, so the electronic permittivity and the figures that follow from it may be far off.", "Of the 4.93 that the ions add to the mean permittivity, 0.85 comes from the vibration at 66 cm⁻¹ (kinetic energy 54% Sr and 32% Bi), 0.77 from that at 226 cm⁻¹ (86% P and 13% Sr) and 0.76 from that at 218 cm⁻¹ (87% P and 13% Sr). The lowest vibration that adds 0.1 or more is at 48 cm⁻¹ (40% Sr, 34% Bi and 20% Sn), and adds 0.44. The polar vibrations' mean frequency, weighted by what each adds and taken over inverse squares, is 92 cm⁻¹.", "The lowest optical vibration's kinetic energy is 64% Bi, 21% Sr and 13% Sn, and the highest one's 89% P.", "Spin–orbit coupling may invert the bands, and these values, which leave it out, could then be far off.", "The structure's symmetry forbids piezoelectricity."]}, "run_times": {"this_property": ["r²SCAN+rVV10 finite-difference Γ-point phonons with their ground state (10 atoms, 72 k-points): 1.7 min on 16 vCPUs (Intel Xeon).", "r²SCAN DFPT permittivity and Born charges with their ground state (10 atoms, 72 k-points, further k-points of its own for the field's response): 1.7 min on 16 vCPUs (Intel Xeon).", "Together these used 54 vCPU-minutes."]}}